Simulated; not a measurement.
{"formula": "CsBi2Br7", "space_group": "P-1", "property": "electronic permittivity and Born charges", "method": {"name": "HSE06 perturbation theory, with the ions held, on the structure from r²SCAN+rVV10", "program": "dft", "known_error": "In our tests of HSE06 on 19 crystals without moments, the electronic permittivity was typically 2% from the measured one, and at worst 35% too low."}, "notes": ["The indices and the reflectance, at normal incidence, hold well below the gap and above the vibrations, and the polarisability is by Clausius and Mossotti's relation. A single permittivity is a mean over directions, and the single index and the reflectance follow from the mean electronic permittivity. The principal indices are listed lowest first, and the birefringence is their spread.", "Tensors have x along a and y in the plane of a and b, and a Born tensor is that of the atom at its site's listed position, with a row for each direction of the field. An element's sites are numbered in the structure's order.", "The structure's stability wasn't tested in HSE06.", "The values leave out spin–orbit coupling.", "The remaining notes are on the crystal's structure and ground state.", "Without spin–orbit coupling, the gap in r²SCAN+rVV10 of a compound of Pb, Bi or Po can be far wider than the real one, as it is in PbTe and Bi₂Te₃.", "With spin–orbit coupling a gap in r²SCAN+rVV10 is usually too narrow, so it needn't be nearer the real one than the gap without."], "caution": "Some of these results are doubtful; see the notes after them.", "values": {"electronic_permittivity": 4.22, "refractive_index": 2.06, "principal_refractive_indices": [2.024, 2.047, 2.095], "birefringence": 0.071, "reflectance_below_the_gap": 0.119, "electronic_polarisability_Å3_per_formula_unit": 44.3, "electronic_permittivity_tensor": [[4.15, -0.06, -0.09], [-0.06, 4.19, 0.04], [-0.09, 0.04, 4.33]], "born_charges_e": [{"site": "Cs", "mean": 1.42, "tensor": [[1.37, -0.02, 0.05], [0.11, 1.49, -0.02], [0.02, 0.02, 1.41]]}, {"site": "Bi1", "mean": 4.4, "tensor": [[4.38, -0.61, -0.56], [-0.05, 4.02, -0.1], [0.1, -0.42, 4.81]]}, {"site": "Bi2", "mean": 4.41, "tensor": [[4.05, 0.28, 0.07], [-0.3, 4.49, 0.35], [-0.6, 0.62, 4.7]]}, {"site": "Br1", "mean": -1.67, "tensor": [[-2.23, 0.69, 1.08], [0.68, -0.84, -0.3], [1.17, -0.44, -1.92]]}, {"site": "Br2", "mean": -1.36, "tensor": [[-1.53, 0.39, -0.71], [0.34, -1.73, 0.07], [-0.68, 0.18, -0.83]]}, {"site": "Br3", "mean": -1.22, "tensor": [[-0.49, -0.13, 0.07], [-0.42, -2.47, -0.01], [0.03, 0.09, -0.7]]}, {"site": "Br4", "mean": -1.59, "tensor": [[-1.74, 0.24, 0.03], [0.35, -1.61, -0.9], [0.18, -1.03, -1.41]]}, {"site": "Br5", "mean": -1.19, "tensor": [[-0.66, -0.08, 0.18], [-0.06, -1.32, 0.86], [0.28, 0.86, -1.6]]}, {"site": "Br6", "mean": -1.56, "tensor": [[-1.02, -0.29, 1.2], [-0.23, -0.9, 0.65], [0.94, 0.74, -2.75]]}, {"site": "Br7", "mean": -1.65, "tensor": [[-2.12, -0.48, -1.42], [-0.41, -1.13, -0.59], [-1.43, -0.61, -1.7]]}]}, "structure": {"cell": {"a": 7.518, "b": 9.559, "c": 10.575, "alpha": 76.04, "beta": 83.9, "gamma": 76.41}, "sites": [["Cs", "2i", 0.1105, 0.1377, 0.1863], ["Bi", "2i", 0.1928, 0.2946, 0.5593], ["Bi", "2i", 0.3723, 0.6404, 0.1254], ["Br", "2i", -0.0054, 0.7655, 0.1735], ["Br", "2i", 0.1309, 0.6245, 0.5717], ["Br", "2i", 0.2299, 0.0118, 0.5526], ["Br", "2i", 0.2514, 0.4861, 0.9504], ["Br", "2i", 0.3666, 0.8794, 0.9295], ["Br", "2i", 0.3981, 0.3423, 0.3247], ["Br", "2i", 0.461, 0.7919, 0.2992]], "relaxed_in": "r²SCAN+rVV10", "starting_structure": "a calculated one from the Materials Project"}, "ground_state": {"method": "r²SCAN+rVV10", "program": "dft", "energy_above_hull_meV_per_atom": 0, "magnetic_order": "none"}, "notes_on_the_results": {"notes": ["Those differ slightly, which adds to the error of any difference between the runs, and can by itself fail a check.", "The field's k-mesh was a little too coarse. So HSE06's response is corrected by two thirds of the change that r²SCAN shows from that mesh to a converged one, since HSE06's electronic permittivity changed by about that share in our tests. Uncorrected, the mean electronic permittivity is 4.15."]}, "run_times": {"this_property": ["HSE06 single point (20 atoms, 6 k-points): 18 s on 16 vCPUs (AMD EPYC).", "HSE06 DFPT permittivity and Born charges with their ground state (20 atoms, 6 k-points): 13 min on 32 vCPUs (Intel Xeon).", "r²SCAN DFPT permittivity and Born charges with their ground state (20 atoms, 6 k-points): 83 s on 16 vCPUs (AMD EPYC).", "r²SCAN DFPT permittivity and Born charges with their ground state (20 atoms, 12 k-points, further k-points of its own for the field's response): 32 s on 16 vCPUs (AMD EPYC).", "Together these used 7.5 vCPU-hours."]}}